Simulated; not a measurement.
{"material": "amorphous TiO₂ on monolayer MoS₂", "family": "amorphous insulators on monolayer channels", "design": {"channel": "MoS2", "host": "Ti", "guest": null, "share": 0.2, "nitrogen": 0}, "what": "one periodic stack of amorphous TiO₂ and monolayer MoS₂, with two interfaces", "formula": "Mo12Ti38H8O80S24", "method": "A stack is periodic, with one perfect trigonal prismatic sheet of 12 formula units between the two faces of a film of the insulator. The film was melted and quenched alone by the learned potential PET-MAD, with every mass set to 25 u, and four hydrogens on each face, which extra anions balance (two H₂O in an oxide). Restraints kept it within 21 Å, the anions apart, and each hydrogen on an anion near its face. That potential, with D3's dispersion, laid the sheet on the film and set the stack's height. Then r²SCAN+rVV10 relaxed its atoms for up to about eight steps at Γ, and r²SCAN at one other k-point lined up the sheet and the film's middle by the potentials at their atoms. The insulator's edges are medians over 6 cells of the glass alone, which PET-MAD quenched and r²SCAN relaxed. They are from PBE0 with 1/ε∞ of exact exchange, in one snapshot of PET-MAD's zero-point and 300 K vibrations. The sheet is cut from the 2H crystal, as r²SCAN+rVV10 relaxes that. Its edges are the free sheet's in HSE06, each moved as spin–orbit coupling moves r²SCAN's. The code is our DFT code, but for the crystal, the spin–orbit shifts and the glass's ε∞, which are VASP's.", "check_against_measurements": {"summary": "This method failed its check, against 20 barriers for holes by photoemission on MoS₂ and WS₂ of one or more layers. A change of insulator was 1.31 eV off (root mean square), where 0.5 was allowed and predicting no change gives 1.28. The values were 1.0 eV off, and the worst, one each of TiO₂ and ZnO, 2.5 eV. Three changes of channel on silica were 0.95 eV off, against 0.57. Six conduction edges by internal photoemission were from 0.4 eV too low to 1.4 eV too high. These figures are from before hydrogen was tethered to the anions in the melt. The channel's gap, which the barrier for electrons subtracts, is unchecked, as are the density, the permittivity and the bonds.", "properties": {}}, "caveats": ["The barriers rest on the dipoles of the film's faces, which the potential and the assumed amount of hydrogen set, and the standard errors leave that out. The potential feels no long-range field, and nothing keeps a film unpolarised. So a stack's barriers are for the film's middle, between faces whose own can differ by 2 eV. An insulator that is grown on a sheet may meet it quite differently, and its screening of the sheet's gap isn't included.", "A stack has a gap if r²SCAN gives it over 0.3 eV at its one k-point. The others are averaged in, and the mean is unsound if they are the majority.", "By our own rule, a cell is partly crystallised if its cations' strongest Bragg peak is over half a perfect crystal's. Glassy ones have 0.15 to 0.4 of it, and some lie between.", "The hybrid's gaps of these glasses can miss those of real films by about 2 eV either way. Silica's is 9.9 eV against a measured 8.9 (Afanas'ev and Stesmans, 2000).", "The quick quench leaves defects in some films, such as molecules of water, or silicon with under four anions."], "against_photoemission": "In this design's mean, the barrier for holes is within 0.1 eV of one group's measured value. In this design's estimate for four sheets, against channels of more than one layer, the barrier for holes is 2.46 eV above one group's measured value. Those two groups' measurements conflict by about 2.5 eV, once the calculated change with thickness is allowed for.", "this_stack": {"electron_barrier_ev": 0.704, "hole_barrier_ev": 1.867, "r2scan_gap_at_one_k_point_ev": 1.947}, "mean_of_all_stacks": {"electron_barrier_ev": 0.47, "hole_barrier_ev": 2.103, "percent_with_a_gap": 100.0}, "partly_crystallised": false, "strongest_bragg_peak_of_the_cations": 0.254, "closest_pair_across_without_hydrogen": {"atoms": "S–O", "angstrom": 3.1}, "hydrogens_on_no_anion": 0, "oxygens_with_two_or_more_hydrogens": 2, "quench_ps": 15.0, "structure_from_learned_potential": {"lattice_angstrom": [[11.0, 0.0, 0.0], [-5.5, 9.526, 0.0], [0.0, 0.0, 24.918]], "sites_fractional": [["Mo", 0.1609, 0.6732, 0.0564], ["S", 0.8285, 0.3406, 0.9935], ["S", 0.8274, 0.3407, 0.1184], ["Mo", 0.3271, 0.0059, 0.056], ["S", 0.9948, 0.6739, 0.9939], ["S", 0.9935, 0.6734, 0.1187], ["Mo", 0.1605, 0.1751, 0.0565], ["S", 0.8279, 0.8412, 0.9932], ["S", 0.8263, 0.8416, 0.1172], ["Mo", 0.327, 0.5071, 0.0562], ["S", 0.9949, 0.1749, 0.9938], ["S", 0.9933, 0.1739, 0.1186], ["Mo", 0.494, 0.8402, 0.0559], ["S", 0.1608, 0.5073, 0.9939], ["S", 0.1608, 0.507, 0.1188], ["Mo", 0.4928, 0.3404, 0.0554], ["S", 0.1598, 0.0076, 0.995], ["S", 0.1607, 0.0075, 0.1185], ["Mo", 0.6597, 0.6744, 0.0552], ["S", 0.3261, 0.3405, 0.9936], ["S", 0.328, 0.3413, 0.1186], ["Mo", 0.8274, 0.008, 0.0555], ["S", 0.4925, 0.6735, 0.9933], ["S", 0.4941, 0.6743, 0.1184], ["Mo", 0.6617, 0.1732, 0.0556], ["S", 0.3267, 0.8394, 0.9937], ["S", 0.3278, 0.8403, 0.1185], ["Mo", 0.8274, 0.507, 0.0559], ["S", 0.4936, 0.1729, 0.9935], ["S", 0.4948, 0.1739, 0.1173], ["Mo", 0.9931, 0.8398, 0.0562], ["S", 0.6606, 0.5071, 0.9931], ["S", 0.6595, 0.5078, 0.1173], ["Mo", 0.9947, 0.3407, 0.0563], ["S", 0.6604, 0.0065, 0.9932], ["S", 0.6609, 0.0073, 0.1181], ["O", 0.9571, 0.9484, 0.5387], ["O", 0.1636, 0.8971, 0.3695], ["O", 0.5827, 0.324, 0.4101], ["Ti", 0.3784, 0.4871, 0.2844], ["O", 0.2299, 0.3144, 0.7961], ["Ti", 0.3048, 0.5959, 0.6395], ["O", 0.5222, 0.9504, 0.7728], ["Ti", 0.1932, 0.1951, 0.3095], ["Ti", 0.4584, 0.3724, 0.3855], ["O", 0.1137, 0.9933, 0.795], ["O", 0.7736, 0.8287, 0.62], ["Ti", 0.6968, 0.2644, 0.3817], ["O", 0.5475, 0.4395, 0.3144], ["O", 0.2673, 0.034, 0.8741], ["O", 0.837, 0.9227, 0.3309], ["Ti", 0.5647, 0.9735, 0.4652], ["Ti", 0.1406, 0.8333, 0.7696], ["Ti", 0.6033, 0.7957, 0.6467], ["Ti", 0.9235, 0.5579, 0.3639], ["Ti", 0.0937, 0.6299, 0.568], ["O", 0.7863, 0.4426, 0.498], ["O", 0.2126, 0.3905, 0.5998], ["Ti", 0.2561, 0.8586, 0.6452], ["Ti", 0.4226, 0.621, 0.4411], ["O", 0.3862, 0.6896, 0.3769], ["Ti", 0.9875, 0.8816, 0.3526], ["O", 0.8825, 0.404, 0.4103], ["O", 0.3273, 0.1732, 0.3456], ["Ti", 0.5755, 0.8202, 0.7822], ["O", 0.9404, 0.133, 0.7541], ["O", 0.9128, 0.5171, 0.6069], ["O", 0.0074, 0.6712, 0.7351], ["O", 0.4128, 0.7748, 0.6603], ["O", 0.2575, 0.3221, 0.2528], ["O", 0.4387, 0.6391, 0.7978], ["O", 0.1486, 0.2639, 0.5039], ["O", 0.7438, 0.7298, 0.4812], ["O", 0.9443, 0.1446, 0.6351], ["O", 0.2259, 0.8244, 0.5677], ["O", 0.5258, 0.5466, 0.415], ["Ti", 0.4986, 0.478, 0.5676], ["O", 0.1424, 0.6467, 0.6462], ["Ti", 0.5993, 0.0965, 0.5902], ["O", 0.823, 0.7971, 0.2351], ["O", 0.297, 0.2608, 0.4339], ["O", 0.5055, 0.2042, 0.73], ["O", 0.6426, 0.8074, 0.7173], ["Ti", 0.2315, 0.2511, 0.6327], ["O", 0.6562, 0.1787, 0.2389], ["O", 0.4862, 0.6152, 0.6178], ["O", 0.7459, 0.1231, 0.3409], ["O", 0.6984, 0.1762, 0.4485], ["O", 0.0567, 0.1983, 0.3562], ["O", 0.0374, 0.4627, 0.5201], ["O", 0.0802, 0.007, 0.2953], ["Ti", 0.2046, 0.4494, 0.5266], ["Ti", 0.8341, 0.9161, 0.4753], ["Ti", 0.9377, 0.5335, 0.6862], ["O", 0.9533, 0.3815, 0.7019], ["O", 0.0981, 0.6166, 0.3407], ["O", 0.2915, 0.9091, 0.7204], ["O", 0.4412, 0.0175, 0.6386], ["O", 0.749, 0.4746, 0.6927], ["O", 0.201, 0.1288, 0.5807], ["O", 0.718, 0.9515, 0.4252], ["O", 0.4424, 0.9887, 0.4174], ["Ti", 0.5616, 0.3608, 0.6897], ["O", 0.3027, 0.3975, 0.3502], ["Ti", 0.2783, 0.1926, 0.506], ["Ti", 0.8795, 0.1928, 0.6959], ["O", 0.4492, 0.3099, 0.5312], ["Ti", 0.287, 0.7059, 0.3252], ["O", 0.184, 0.1708, 0.6988], ["Ti", 0.363, 0.4763, 0.7606], ["Ti", 0.702, 0.6045, 0.279], ["O", 0.5577, 0.632, 0.2583], ["O", 0.5021, 0.4506, 0.7355], ["Ti", 0.3505, 0.0131, 0.3615], ["Ti", 0.1123, 0.9188, 0.5583], ["O", 0.3008, 0.5994, 0.2738], ["Ti", 0.857, 0.0553, 0.3738], ["O", 0.4834, 0.7848, 0.4756], ["Ti", 0.6017, 0.0414, 0.2887], ["O", 0.9641, 0.9662, 0.4177], ["O", 0.9177, 0.6583, 0.4236], ["O", 0.4058, 0.525, 0.5147], ["O", 0.4436, 0.2363, 0.2346], ["O", 0.4273, 0.3556, 0.6343], ["O", 0.6136, 0.2763, 0.6182], ["Ti", 0.7457, 0.4026, 0.5734], ["Ti", 0.1129, 0.1513, 0.7642], ["O", 0.8734, 0.6936, 0.3251], ["O", 0.3883, 0.9056, 0.309], ["Ti", 0.8451, 0.9948, 0.5867], ["O", 0.1222, 0.9031, 0.6354], ["Ti", 0.1452, 0.2991, 0.4233], ["Ti", 0.8636, 0.3122, 0.4799], ["O", 0.7185, 0.8877, 0.83], ["O", 0.9899, 0.7183, 0.5329], ["O", 0.7168, 0.4884, 0.2347], ["O", 0.5451, 0.1652, 0.328], ["O", 0.6822, 0.5401, 0.5636], ["O", 0.2226, 0.4841, 0.4449], ["O", 0.5151, 0.0252, 0.529], ["O", 0.7753, 0.4067, 0.3254], ["Ti", 0.8363, 0.6301, 0.4883], ["O", 0.1941, 0.7967, 0.8259], ["Ti", 0.5011, 0.0425, 0.7158], ["O", 0.9569, 0.2274, 0.4435], ["O", 0.6124, 0.8999, 0.257], ["O", 0.7722, 0.2479, 0.5531], ["O", 0.2609, 0.6198, 0.5651], ["O", 0.658, 0.9702, 0.6117], ["O", 0.2216, 0.0086, 0.4996], ["O", 0.6934, 0.124, 0.6946], ["O", 0.7656, 0.0016, 0.5213], ["Ti", 0.6126, 0.3081, 0.2677], ["O", 0.2758, 0.4908, 0.7012], ["H", 0.9155, 0.8659, 0.2486], ["H", 0.5759, 0.7978, 0.258], ["H", 0.4121, 0.1654, 0.2072], ["H", 0.7716, 0.8479, 0.2335], ["H", 0.2582, 0.9411, 0.866], ["H", 0.1727, 0.0193, 0.8311], ["H", 0.2257, 0.0256, 0.9091], ["H", 0.7989, 0.9782, 0.822]]}, "structure_after_r2scan": {"lattice_angstrom": [[11.0, 0.0, 0.0], [-5.5, 9.526, 0.0], [0.0, 0.0, 24.918]], "sites_fractional": [["Mo", 0.1191, 0.6892, 0.0561], ["S", 0.7869, 0.3568, 0.993], ["S", 0.7858, 0.3557, 0.1183], ["Mo", 0.2856, 0.0218, 0.0554], ["S", 0.9525, 0.6893, 0.9935], ["S", 0.9519, 0.6888, 0.119], ["Mo", 0.1197, 0.1901, 0.056], ["S", 0.7859, 0.8558, 0.9929], ["S", 0.7844, 0.8566, 0.1179], ["Mo", 0.286, 0.5228, 0.0558], ["S", 0.9534, 0.1904, 0.9932], ["S", 0.9525, 0.1893, 0.1186], ["Mo", 0.4529, 0.8561, 0.0555], ["S", 0.1194, 0.5232, 0.9933], ["S", 0.1195, 0.5226, 0.1188], ["Mo", 0.4527, 0.3565, 0.0554], ["S", 0.1178, 0.0223, 0.9938], ["S", 0.1194, 0.0226, 0.1186], ["Mo", 0.6188, 0.6893, 0.0555], ["S", 0.2858, 0.3563, 0.993], ["S", 0.2868, 0.3565, 0.1184], ["Mo", 0.7861, 0.0231, 0.0554], ["S", 0.4522, 0.6891, 0.9928], ["S", 0.4527, 0.6897, 0.1185], ["Mo", 0.6203, 0.1892, 0.0552], ["S", 0.2853, 0.855, 0.993], ["S", 0.2866, 0.8563, 0.1185], ["Mo", 0.7856, 0.5226, 0.0559], ["S", 0.4529, 0.1892, 0.9928], ["S", 0.453, 0.1887, 0.1168], ["Mo", 0.9517, 0.8553, 0.0562], ["S", 0.6195, 0.5229, 0.9928], ["S", 0.6185, 0.5229, 0.1183], ["Mo", 0.953, 0.3565, 0.0559], ["S", 0.6196, 0.0224, 0.9925], ["S", 0.6196, 0.0227, 0.1181], ["O", 0.9695, 0.945, 0.5389], ["O", 0.1777, 0.8924, 0.3691], ["O", 0.594, 0.3169, 0.4102], ["Ti", 0.3928, 0.4858, 0.2847], ["O", 0.2393, 0.3071, 0.7959], ["Ti", 0.317, 0.5902, 0.6393], ["O", 0.5375, 0.9474, 0.7726], ["Ti", 0.2088, 0.19, 0.3083], ["Ti", 0.4728, 0.3704, 0.3853], ["O", 0.12, 0.9855, 0.7938], ["O", 0.7855, 0.8218, 0.6205], ["Ti", 0.7078, 0.2579, 0.3816], ["O", 0.5632, 0.4374, 0.3155], ["O", 0.2618, 0.0323, 0.8777], ["O", 0.8515, 0.9177, 0.3303], ["Ti", 0.5808, 0.9703, 0.4657], ["Ti", 0.1529, 0.8298, 0.7697], ["Ti", 0.6167, 0.7904, 0.6485], ["Ti", 0.9346, 0.5528, 0.3633], ["Ti", 0.1069, 0.6267, 0.5671], ["O", 0.798, 0.4385, 0.4983], ["O", 0.2281, 0.3876, 0.5985], ["Ti", 0.2693, 0.8525, 0.6456], ["Ti", 0.4375, 0.6182, 0.4408], ["O", 0.3988, 0.6845, 0.3767], ["Ti", 0.0016, 0.8774, 0.3521], ["O", 0.8939, 0.3994, 0.4105], ["O", 0.3408, 0.1696, 0.3464], ["Ti", 0.5825, 0.8115, 0.7826], ["O", 0.9519, 0.1323, 0.7516], ["O", 0.9267, 0.5158, 0.6056], ["O", 0.0209, 0.667, 0.7349], ["O", 0.4246, 0.7676, 0.6624], ["O", 0.2727, 0.3215, 0.2529], ["O", 0.4386, 0.6321, 0.7937], ["O", 0.1618, 0.2599, 0.504], ["O", 0.7576, 0.7272, 0.4813], ["O", 0.9535, 0.1398, 0.6335], ["O", 0.2401, 0.8212, 0.5677], ["O", 0.5417, 0.5446, 0.4148], ["Ti", 0.5114, 0.4749, 0.5675], ["O", 0.1555, 0.6415, 0.6457], ["Ti", 0.6142, 0.0935, 0.5909], ["O", 0.8408, 0.792, 0.2333], ["O", 0.3112, 0.258, 0.4342], ["O", 0.5185, 0.2, 0.7293], ["O", 0.6593, 0.8034, 0.7189], ["Ti", 0.2458, 0.2491, 0.633], ["O", 0.6701, 0.1768, 0.2389], ["O", 0.4985, 0.6107, 0.6184], ["O", 0.7582, 0.1185, 0.3406], ["O", 0.713, 0.1724, 0.449], ["O", 0.0721, 0.1907, 0.3564], ["O", 0.0514, 0.4598, 0.5195], ["O", 0.095, 0.0019, 0.2943], ["Ti", 0.2182, 0.4463, 0.5258], ["Ti", 0.849, 0.9135, 0.4749], ["Ti", 0.9514, 0.5321, 0.6849], ["O", 0.9657, 0.3798, 0.7002], ["O", 0.1096, 0.6108, 0.3408], ["O", 0.3042, 0.9044, 0.7204], ["O", 0.4537, 0.0102, 0.639], ["O", 0.7617, 0.472, 0.6903], ["O", 0.2143, 0.1259, 0.581], ["O", 0.7328, 0.9484, 0.4246], ["O", 0.459, 0.9852, 0.4171], ["Ti", 0.5741, 0.3566, 0.6891], ["O", 0.3168, 0.3939, 0.3503], ["Ti", 0.2921, 0.1898, 0.506], ["Ti", 0.8909, 0.1907, 0.6938], ["O", 0.463, 0.3066, 0.5318], ["Ti", 0.2993, 0.7021, 0.3251], ["O", 0.1959, 0.1654, 0.6987], ["Ti", 0.3705, 0.4671, 0.7589], ["Ti", 0.7152, 0.6004, 0.2782], ["O", 0.5721, 0.6297, 0.2584], ["O", 0.5134, 0.4462, 0.7348], ["Ti", 0.3651, 0.0094, 0.3614], ["Ti", 0.1261, 0.9158, 0.5586], ["O", 0.3146, 0.5976, 0.2737], ["Ti", 0.871, 0.0514, 0.3727], ["O", 0.4981, 0.7813, 0.4759], ["Ti", 0.6141, 0.0375, 0.288], ["O", 0.9784, 0.9608, 0.4174], ["O", 0.928, 0.6526, 0.4231], ["O", 0.4201, 0.5225, 0.5143], ["O", 0.4475, 0.2245, 0.2402], ["O", 0.4405, 0.3511, 0.634], ["O", 0.6225, 0.2695, 0.6174], ["Ti", 0.7573, 0.398, 0.5736], ["Ti", 0.121, 0.1459, 0.7635], ["O", 0.887, 0.6883, 0.3245], ["O", 0.4019, 0.9011, 0.3093], ["Ti", 0.854, 0.9871, 0.5864], ["O", 0.1359, 0.8989, 0.6353], ["Ti", 0.1593, 0.2948, 0.4228], ["Ti", 0.8775, 0.3098, 0.4791], ["O", 0.7061, 0.8609, 0.8373], ["O", 0.0037, 0.7156, 0.5323], ["O", 0.7232, 0.4811, 0.2333], ["O", 0.5573, 0.1592, 0.3277], ["O", 0.695, 0.5372, 0.5639], ["O", 0.2371, 0.4803, 0.4448], ["O", 0.5308, 0.0237, 0.5294], ["O", 0.7863, 0.4003, 0.3252], ["Ti", 0.849, 0.6263, 0.4881], ["O", 0.2062, 0.7957, 0.8263], ["Ti", 0.5135, 0.0376, 0.7156], ["O", 0.9711, 0.2243, 0.4433], ["O", 0.6262, 0.8971, 0.2564], ["O", 0.7864, 0.2453, 0.5537], ["O", 0.2744, 0.6163, 0.5651], ["O", 0.6673, 0.9604, 0.6114], ["O", 0.2347, 0.0054, 0.4997], ["O", 0.7044, 0.12, 0.6913], ["O", 0.7762, 0.9964, 0.5208], ["Ti", 0.6242, 0.3038, 0.2675], ["O", 0.282, 0.4753, 0.6988], ["H", 0.9337, 0.8594, 0.2471], ["H", 0.5907, 0.7952, 0.2559], ["H", 0.4228, 0.1781, 0.2056], ["H", 0.7919, 0.8449, 0.2321], ["H", 0.2611, 0.9431, 0.8736], ["H", 0.1729, 0.0105, 0.8307], ["H", 0.2131, 0.0258, 0.9109], ["H", 0.7714, 0.9556, 0.8483]]}, "definitions": "The barrier for holes is the channel's valence edge less the insulator's, and that for electrons is the insulator's conduction edge less the channel's. By our own rule, the glass's valence edge passes over one filled level for every 20 anions, which in oxides usually puts it 0.2 to 0.7 eV under the highest, and with nitrogen can put it further. Its conduction edge passes over up to as many empty levels that are spread over fewer than ten atoms.", "run_times": ["r²SCAN and HSE06 on the channel in our DFT code, 2 runs (3 to 12 atoms): 8 to 30 s each on 16 vCPUs (AMD EPYC, Intel Xeon).", "melt, quench and vibrations of the glass with PET-MAD, 6 runs (105 atoms): 1,273 to 3,228 s each on 4 vCPUs (AMD EPYC, Intel Xeon).", "r²SCAN relaxation of the glass in our DFT code, 6 runs (105 atoms): 143 to 1,404 s each on 16 vCPUs (AMD EPYC, Intel Xeon).", "levels of the glass in our DFT code, once with HSE06 and twice with dielectric-dependent PBE0, 6 runs (105 atoms): 282 to 732 s each on 16 vCPUs (AMD EPYC).", "melt and quench of the film with PET-MAD, 16 runs (126 atoms): 887 to 2,590 s each on 4 vCPUs (AMD EPYC, Intel Xeon).", "relaxation of the sheet on the film with PET-MAD and D3, 16 runs (162 atoms): 304 to 731 s each on 4 vCPUs (AMD EPYC, Intel Xeon).", "r²SCAN+rVV10 relaxation of the stack in our DFT code, 16 runs (162 atoms): 61 to 125 s each on 16 vCPUs (AMD EPYC, Intel Xeon)."]}